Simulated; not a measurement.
{"property": "XPS core-level shifts at a defect", "host": "zinc-blende GaAs", "formula": "GaAs", "space_group": "F-43m", "defect": "S on a site of As next to Si on a site of Ga", "symbol": "S_As–Si_Ga(0)", "charge": 0, "series": ["Core-level shifts of S in zinc-blende GaAs", "Core-level shifts of Si in zinc-blende GaAs", "Core-level shifts of the host's atoms around a guest on a site of As next to Si on a site of Ga in zinc-blende GaAs"], "method": "Every value is calculated by DFT, and not measured, in the plane-wave PAW program VASP 6.6.1. The cell has 216 sites, on a lattice from r²SCAN in our DFT code, with one mean-value k-point, a cutoff of 410 eV, a finer grid for the density than usual and the PAW files As_GW, Ga_GW, S_GW and Si_GW. The Ga that gets a hole has Ga_d_GW instead, whose d shell is in the valence, both with the hole and without, but not in the relaxation or the table of atoms. The start is the lowest state of this charge in an earlier search of many sites, shapes and spins, in r²SCAN and HSE06. Its relaxation is in the meta-GGA r²SCAN, as a closed shell. That state's bonds, charges and core levels are used to choose at most three atoms, within 5.5 Å of the defect. On that structure, r²SCAN, the screened hybrid HSE06 and the GGA PBEsol give each one's binding energy as the difference of two total energies (ΔSCF), without and with a whole core hole. Its electron leaves the cell, the valence electrons relax, and the atoms and the other core electrons are held. The hole has no spin, and there is no spin–orbit coupling. Such an energy holds a constant of the PAW file, so only its shift is given, from a reference in the same supercell. Our own code aligns each cell with the perfect one by its far atoms' core levels, and takes out the potential of a charged defect's images, as Kumagai and Oba's point charges (Phys. Rev. B 89, 195205) in the crystal's calculated static permittivity. Bader charges are from critic2, with the smooth valence density summed in the whole density's basins, so they can differ from all-electron ones. The warm-ups start from neutral atoms' density, which in a charged cell draws a harmless warning from VASP's mixer (BRMIX).", "definitions": "A positive shift is to a higher binding energy. It's that between two peaks of one sample, with one Fermi level, in the limit of few defects. A defect that moves the Fermi level also moves all the peaks together, which isn't counted. A charged defect's own potential is counted, with no screening by free carriers or by a nearby defect of the other sign. The initial-state part is from the Kohn–Sham core level in the ground state, and the screening part is the rest, which is negative where the electrons screen the hole better than at the reference. The final state is the one that an SCF with a closed shell reached, and there are no satellites, widths or intensities. Few atoms lie beside a dilute defect, so a shift doesn't show that its peak could be seen. A small v is a vacancy.", "lab_check": "This method missed its lab check, whose mark was a mean miss of 25%. On 36 shifts of a host's atom with one or two known bonds changed, r²SCAN's mean miss was 0.63 eV, or 56% of the measured shifts' mean size (59% in HSE06 and 52% in PBEsol). Of the 34 that were measured at 0.3 eV or more, it gave 33 the right sign and 1 almost no shift, but it gave the smaller shift of Si–H in silicon the wrong sign. All are lines of O, C, Si, Ge or As, so no metal's line was checked, and none was measured at a lone defect in a bulk crystal. They are of the same bond at a surface, at an interface or in a film, where its strain, screening and charge differ. Our shift was too large in 13 of the 14 where our defect was charged (mostly O–H), and too small in 15 of the 22 where it was neutral. On 6 shifts between two forms of a guest, mostly in heavily doped or implanted samples, r²SCAN's mean miss was 2.55 eV (89%), with every sign right. Most of that miss is from two shifts in SiO₂ between forms of opposite charge, which it made about 2.5 times too large.", "known_error": "In our tests in r²SCAN, a cell about twice as large moved 35 shifts at 16 charged defects by a mean 0.02 eV (1.5% of their mean size) and at most 0.08, and 12 shifts at 6 neutral ones by a mean 0.04 eV (6%) and at most 0.15, at a deep defect in silicon. A cutoff of 600 eV with harder PAW files for the light elements moved 20 shifts by a mean 0.01 eV (0.7%). Like atoms' core levels in the perfect cells differ by up to 0.04 eV, and mostly by under 0.01, so a shift of under 0.1 eV means little. Searching 61 defects again, with three times the random moves, found a lower state at 7 of their 183 stable charges (4%).", "notes": ["With one k-point, atoms that should be alike beside a deep defect in silicon can differ in their places and shifts, and the most shifted of them is the one given. This host's narrow gap probably gives it the same error.", "In our tests on a few gas molecules, the frozen core of this PAW file for S made S 2p shifts about 6% larger than all-electron ΔSCF's in PySCF.", "In our tests on a few gas molecules, the frozen core of this PAW file for Si made Si 2p shifts about 10% larger than all-electron ΔSCF's in PySCF with bonds to F or Cl, and about 20% with bonds to O."], "lines": [{"line": "S 2p", "atom": "S1", "which": "the defect's own S", "neighbours_in_r²SCAN": "3 Ga at 2.34 to 2.35 Å", "Bader_charge_in_r²SCAN_e": -0.89, "against": "the line of S_As(+1) in the same crystal", "shift_eV": {"r²SCAN": -1.2, "HSE06": -1.23, "PBEsol": -1.07}, "agreement_between_methods": "The three methods agree on the sign. They span 0.16 eV, or 14% of their mean size.", "parts_in_r²SCAN_eV": {"initial_state": -1.31, "screening": 0.11}, "alignment_and_images_included_in_r²SCAN_eV": -0.16, "reference_sites_in_r²SCAN": [{"neighbours": "4 Ga at 2.48 to 2.49 Å", "Bader_charge_e": -0.87}]}, {"line": "Si 2p", "atom": "Si2", "which": "the defect's own Si", "neighbours_in_r²SCAN": "3 As at 2.44 to 2.45 Å and 1 S at 3.10 Å", "Bader_charge_in_r²SCAN_e": 0.72, "against": "the line of Si_Ga(+1) in the same crystal", "note": "With the hole the far atoms feel only part of the charge that they do of a hole in the perfect crystal (70% in PBEsol). So some charge may have fallen towards that hole, or another final state may lie close by, and this shift is less sure. With the hole in the reference the far atoms feel only part of the charge that they do of a hole in the perfect crystal (73% in PBEsol). So some charge may have fallen towards that hole, or another final state may lie close by, and this shift is less sure.", "shift_eV": {"r²SCAN": -1.72, "HSE06": -1.72, "PBEsol": -1.49}, "agreement_between_methods": "The three methods agree on the sign. They span 0.23 eV, or 14% of their mean size.", "parts_in_r²SCAN_eV": {"initial_state": -1.83, "screening": 0.11}, "alignment_and_images_included_in_r²SCAN_eV": -0.17, "reference_sites_in_r²SCAN": [{"neighbours": "4 As at 2.39 Å"}]}, {"line": "Ga 2p", "atom": "Ga5", "which": "the Ga whose bonds the defect changes most, or one of several such, which is on or near a site of its own, 2.3 Å from the nearest part of the defect", "neighbours_in_r²SCAN": "1 S at 2.35 Å and 3 As at 2.43 to 2.45 Å", "Bader_charge_in_r²SCAN_e": 0.78, "against": "the line of Ga in the perfect crystal", "shift_eV": {"r²SCAN": 0.23, "HSE06": 0.23, "PBEsol": 0.2}, "agreement_between_methods": "The three methods agree on the sign. They span 0.03 eV, or 14% of their mean size.", "parts_in_r²SCAN_eV": {"initial_state": 0.17, "screening": 0.06}, "alignment_and_images_included_in_r²SCAN_eV": 0.0, "reference_sites_in_r²SCAN": [{"neighbours": "4 As at 2.45 Å", "Bader_charge_e": 0.67}]}], "structure_in_r²SCAN": {"shape": "One S lies 0.78 Å from a 4-fold site of As, with 3 Ga at 2.34 to 2.35 Å. One Si lies on a 4-fold site of Ga, with 3 As at 2.44 to 2.45 Å and 1 S at 3.10 Å. Those two atoms are 3.10 Å apart.", "largest_force_eV_per_Å": 0.02, "triplet_above_the_closed_shell_at_this_structure_and_k_point_eV": 0.96, "nearest_and_most_shifted_atoms": {"columns": "atom, x, y and z (Å from the defect's middle), Bader charge (e), and initial-state shift (eV; As 3d, Ga 2p, S 2p and Si 2p) from its own site in the perfect crystal, or for one of the defect's own atoms from its reference. The initial-state shifts of Ga are rough here, with the d shell frozen, which has moved them by up to 0.6 eV, or more than their size", "rows": ["S1 0.888 -0.888 -0.909 -0.89 -1.31", "Si2 -0.888 0.888 0.909 +0.72 -1.83", "Ga3 1.944 0.919 -1.957 +0.78 +0.21", "Ga4 -0.918 -1.944 -1.957 +0.78 +0.21", "Ga5 1.940 -1.939 0.906 +0.78 +0.22", "As6 -2.404 -0.308 2.394 -0.74 +0.03", "As7 0.309 2.404 2.394 -0.74 +0.03", "As8 -2.386 2.387 -0.313 -0.73 +0.04", "As9 3.352 -0.471 -3.359 -0.65 -0.03", "As10 0.471 -3.352 -3.359 -0.65 -0.03", "As11 3.352 -3.351 -0.473 -0.65 -0.03", "Ga12 -0.996 -1.797 3.767 +0.67 +0.07", "Ga13 1.798 0.997 3.767 +0.67 +0.06", "Ga14 -3.775 -1.796 0.986 +0.67 +0.08", "Ga15 1.796 3.776 0.986 +0.67 +0.08", "Ga16 -3.771 0.992 -1.802 +0.67 +0.07", "As17 -2.354 -3.230 -0.437 -0.66 +0.09", "As18 3.230 2.355 -0.437 -0.66 +0.09", "Ga19 -1.008 3.850 3.845 +0.66 -0.15", "Ga20 -3.850 1.008 3.846 +0.66 -0.15", "Ga21 -3.840 3.840 1.000 +0.66 -0.12"]}, "references": {"S_As(+1)": "One S lies on a 4-fold site of As, with 4 Ga at 2.48 to 2.49 Å.", "Si_Ga(+1)": "One Si lies on a 4-fold site of Ga, with 4 As at 2.39 Å."}, "primitive_cell_Å": ["2.8340 -2.8341 0.0000", "-2.8340 0.0000 -2.8340", "2.8340 2.8341 0.0000"], "supercell_matrix": [[3, 6, 3], [3, 0, 3], [3, 0, -3]], "nearest_image_Å": 17}, "run_times": ["r²SCAN relaxation in VASP, with core levels and a triplet's single point, 3 runs (216 atoms): 1,169 to 1,499 s each on 16 vCPUs (AMD EPYC).", "r²SCAN relaxation of the perfect cell in VASP, with core levels (216 atoms): 655 s on 16 vCPUs (AMD EPYC).", "r²SCAN single point in VASP, and its Bader charges in critic2, 4 runs (216 atoms): 945 to 1,143 s each on 16 vCPUs (AMD EPYC, Intel Xeon).", "r²SCAN single points without a core hole and with each, in VASP, from a semilocal warm-up, 6 runs (216 atoms): 717 to 1,392 s each on 16 vCPUs (AMD EPYC, Intel Xeon).", "HSE06 single point without a core hole, in VASP, from a semilocal warm-up, 6 runs (216 atoms): 1,531 to 2,547 s each on 16 vCPUs (AMD EPYC, Intel Xeon).", "HSE06 single point with a core hole, in VASP, from a semilocal warm-up, 7 runs (216 atoms): 1,613 to 2,770 s each on 16 vCPUs (AMD EPYC, Intel Xeon).", "PBEsol single points without a core hole and with each, in VASP, from a semilocal warm-up, 6 runs (216 atoms): 416 to 749 s each on 16 vCPUs (AMD EPYC, Intel Xeon).", "PBEsol single point without a core hole, in VASP, from a semilocal warm-up (216 atoms): 140 s on 16 vCPUs (Intel Xeon)."]}